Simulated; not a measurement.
{"formula": "TaPd", "space_group": "P4/nmm", "property": "phonon spectrum", "method": {"name": "harmonic phonons by finite displacements in r²SCAN", "program": "The DFT code for the forces and phonopy 4.13 for the interpolation, with our own scripts for the force constants and sums", "known_error": "In our tests on crystals that r²SCAN makes metals without moments, the entropy at 298 K was typically 2% from the measured one and at worst 13% too low (13 crystals), the highest optical frequency at Γ, without any longitudinal shift, typically 4% and at worst 14% (14), and the zone's boundary wasn't tested."}, "notes": ["The force constants are from frozen waves at 7 distinct wavevectors, on a superlattice that is at least 9 Å across.", "The electrons are smeared by 0.15 eV, which weakens any anomaly that comes from the Fermi surface.", "On a superlattice under 10 Å across the displacements may be off by 5% or more, since it has few of the long waves on which they rest.", "The sums over the modes are given whether or not the crystal survives to each temperature, and leave out anharmonicity, thermal expansion and the electrons' part.", "The k-points can move a metal's low modes far: in our tests a denser mesh raised one by half in one metal, and made a large imaginary one real in another.", "An instability that the Fermi surface causes between the calculated wavevectors could be missed, as could a weak one to a uniform strain.", "The Debye temperature is that of a Debye spectrum with the same mean frequency, and can lie far from the usual one, which rests on the sound waves.", "The dispersion's lines are in the reciprocal axes of the conventional cell, and run from Γ up to the wave that doubles the primitive cell. A point with * is interpolated, which is least sure for the lowest branches, and can make a real mode imaginary. On a superlattice under 10 Å across, a low mode with * can be off by half or more, as one was in our test of HfVGe.", "The values leave out spin–orbit coupling."], "values": {"has_imaginary_modes": false, "highest_frequency_cm-1": 211, "optical_frequencies_at_gamma_cm-1": [135, 135, 147, 147, 157, 162, 184, 184, 198], "frequencies_at_zone_boundary_cm-1": {"M": [55, 55, 123, 123, 147, 147, 152, 152, 156, 156, 188, 188], "Z": [70, 70, 84, 84, 96, 121, 174, 174, 177, 177, 190, 195], "A": [77, 77, 118, 118, 134, 134, 156, 156, 171, 171, 183, 183], "X": [83, 83, 117, 117, 131, 131, 140, 140, 163, 163, 203, 203], "R": [92, 92, 111, 111, 118, 118, 141, 141, 176, 176, 206, 206]}, "dispersion_cm-1": {"(ζ, 0, 0)": {"ζ = 0": [0, 0, 0, 135, 135, 147, 147, 157, 162, 184, 184, 198], "ζ = 1/8*": [36, 40, 56, 124, 130, 132, 146, 170, 171, 179, 183, 195], "ζ = 1/4*": [70, 75, 102, 106, 110, 125, 143, 168, 172, 179, 187, 196], "ζ = 3/8*": [86, 91, 103, 106, 120, 139, 140, 154, 155, 174, 197, 202], "ζ = 1/2": [83, 83, 117, 117, 131, 131, 140, 140, 163, 163, 203, 203]}, "(ζ, ζ, 0)": {"ζ = 0": [0, 0, 0, 135, 135, 147, 147, 157, 162, 184, 184, 198], "ζ = 1/8*": [25, 50, 90, 113, 121, 136, 149, 170, 172, 178, 182, 193], "ζ = 1/4*": [44, 86, 101, 102, 140, 143, 152, 153, 160, 182, 183, 191], "ζ = 3/8*": [53, 89, 111, 116, 127, 137, 145, 153, 175, 178, 182, 185], "ζ = 1/2": [55, 55, 123, 123, 147, 147, 152, 152, 156, 156, 188, 188]}, "(0, 0, ζ)": {"ζ = 0": [0, 0, 0, 135, 135, 147, 147, 157, 162, 184, 184, 198], "ζ = 1/8*": [20, 20, 31, 126, 126, 150, 154, 154, 169, 183, 183, 198], "ζ = 1/4*": [39, 39, 59, 112, 112, 140, 162, 162, 178, 182, 182, 198], "ζ = 3/8*": [57, 57, 83, 96, 96, 129, 170, 170, 179, 179, 186, 197], "ζ = 1/2": [70, 70, 84, 84, 96, 121, 174, 174, 177, 177, 190, 195]}}, "density_of_states": {"bin_width_cm-1": 20, "percent_of_modes": [0, 1, 2, 6, 11, 15, 15, 14, 15, 17, 3]}, "mean_frequency_cm-1": 138, "mean_frequency_by_element_cm-1": {"Ta": 133, "Pd": 142}, "debye_temperature_of_the_mean_frequency_K": 265, "widest_gap_cm-1": 0, "zero_point_energy_meV_per_atom": 25.6, "vibrational_free_energy_meV_per_atom": {"50 K": 25, "100 K": 21, "200 K": -1, "298 K": -34, "600 K": -179, "1000 K": -431}, "vibrational_entropy_J_per_K_mol_atoms": {"50 K": 3.7, "100 K": 13.1, "200 K": 27.5, "298 K": 36.9, "600 K": 54.0, "1000 K": 66.7}, "isochoric_heat_capacity_J_per_K_mol_atoms": {"50 K": 8.6, "100 K": 18.0, "200 K": 22.9, "298 K": 24.0, "600 K": 24.7, "1000 K": 24.9}, "isochoric_specific_heat_at_298_K_J_per_g_K": 0.167, "mean_on_site_force_constant_N_per_m": {"Ta": 206, "Pd": 138}, "rms_displacement_along_one_axis_at_298_K_Å": {"Ta": 0.059, "Pd": 0.072}, "rms_displacement_along_one_axis_at_0_K_Å": {"Ta": 0.028, "Pd": 0.035}, "rms_displacement_by_axis_at_298_K_Å": {"Ta": {"c": 0.061, "perpendicular to c": 0.059}, "Pd": {"c": 0.065, "perpendicular to c": 0.075}}}, "structure": {"origin_choice": 2, "cell": {"a": 3.287, "c": 6.068}, "sites": [["Ta", "2c", 0.25, 0.25, 0.1446], ["Pd", "2c", 0.25, 0.25, 0.6307]], "relaxed_in": "r²SCAN", "starting_structure": "a calculated one from the Materials Project"}, "ground_state": {"method": "r²SCAN", "program": "dft", "energy_above_hull_meV_per_atom": 0, "magnetic_order": "none"}, "notes_on_the_results": {"notes": ["The zone's boundary is listed only where a wave doubles the cell. The softest mode there has 70% of its kinetic energy on Pd and 30% on Ta, and moves the atoms mostly perpendicular to c. Pd moves furthest.", "The spectrum has no gap wider than 6 cm⁻¹."]}, "run_times": {"this_property": ["r²SCAN single point (4 atoms, 2,352 k-points): 12 s on 4 vCPUs (AMD EPYC).", "r²SCAN single point, 16 runs: from 16 s (4 atoms, 2,352 k-points) to 3.0 min (16 atoms, 588 k-points) on 16 vCPUs (AMD EPYC), summing to 24 min.", "phonopy, phonon spectrum and thermal properties from given force constants (4 atoms): 2 s on 4 vCPUs (AMD EPYC).", "phonopy, phonon density of states from given force constants (4 atoms): 2 s on 4 vCPUs (AMD EPYC).", "phonopy, phonon dispersion from given force constants (4 atoms): 1 s on 4 vCPUs (AMD EPYC).", "Together these used 6.5 vCPU-hours."]}}